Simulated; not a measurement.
{"formula": "BaNiF6", "space_group": "R-3m", "property": "relaxed structure and formation energy", "method": {"name": "r²SCAN", "program": "dft", "known_error": "On oxides and halides in our tests, it missed measured formation enthalpies by 0.07 eV per atom and volumes by 1% on average. Its competing phases and elements may have used any of our builds. Put on one zero, their energies agreed within 0.13 meV per atom in nine of ten, but about one magnetic run in fifty ended in another state."}, "notes": ["A learned potential took the relaxation's first steps, and DFT finished it. No distortion of lower symmetry was looked for, except any that an order of spins or orbitals brings, so the crystal may be unstable against one.", "The hull is built from a list of measured and predicted phases of these elements, in the same method. Most of those were relaxed by a learned potential and then loosely by DFT, which in a few left the potential's cell as it was.", "In our tests the cohesive energies of 22 transition metals missed by 0.4 eV per atom on average, and a compound carries its elements' errors in proportion.", "The formation energy is relative to bcc Ba, ferromagnetic fcc Ni and F₂ molecules.", "The gap of a halide in r²SCAN is typically 25 to 35% too narrow, by our tests."], "caution": "Some of these results are doubtful; see the notes after them.", "values": {"formation_energy_eV_per_atom": -2.777, "energy_above_hull_meV_per_atom": 0, "cohesive_energy_eV_per_atom": 4.27, "band_gap_eV": 2.2, "gap_is_direct": false, "least_direct_gap_eV": 2.22, "density_g_per_cm3": 4.78, "volume_Å3_per_atom": 13.47, "magnetic_order": "none", "dimensions_of_bonding": 3, "is_polar": false, "nearest_neighbours_Å": {"Ni–F": 1.78, "Ba–F": 2.8}, "neighbours": {"Ba": "12 F (6 at 2.80 and 6 at 2.81 Å)", "Ni": "6 F at 1.78 Å [NiF₆ octahedron]", "F": "1 Ni at 1.78 Å and 2 Ba at 2.80 and 2.81 Å"}, "shortest_distances_of_other_pairs_Å": {"Ba–Ni": 3.48}, "lowest_mixture_of_other_formulas": [{"formula": "BaNiF5", "space_group": "P2_12_12_1", "share_of_atoms": 0.875, "formation_energy_eV_per_atom": -3.004, "structure_is_by_analogy": true}, {"formula": "F2", "space_group": "C2/c", "share_of_atoms": 0.125, "formation_energy_eV_per_atom": -0.048, "structure_is_from": "the Materials Project"}], "energy_above_that_mixture_meV_per_atom": -142}, "structure": {"cell": {"a": 7.32, "c": 6.966}, "sites": [["Ba", "3a", 0, 0, 0], ["Ni", "3b", 0, 0, 0.5], ["F", "18h", 0.1126, 0.8874, 0.6518]], "relaxed_in": "r²SCAN", "before_relaxation": {"source": "a calculated one from the Materials Project", "space_group": "R-3m", "cell": {"a": 7.315, "c": 6.975}, "sites": [["Ba", "3a", 0, 0, 0], ["Ni", "3b", 0, 0, 0.5], ["F", "18h", 0.1129, 0.8871, 0.6522]]}}, "notes_on_the_results": {"notes": ["Through its 12 F, Ba shares faces with 2 Ni, edges with 6 Ba, and corners with 6 Ni. Through its 6 F, Ni shares faces with 2 Ba, and corners with 6 Ba.", "Learned potentials relaxed some other structures of this formula and put them higher, and DFT didn't calculate them, so one may still be lower. The nearest is in space group R-3, and is estimated to lie about 30 meV per atom higher.", "The relaxed crystal is itself among the listed phases, one from the Materials Project, and the Materials Project or the COD lists a sample in its space group.", "No moments survive from a start with parallel spins.", "The band gap is indirect, from the zone-boundary point k = (0.5, 0.5, 0) to Γ. The least direct gap lies at the zone-boundary point k = (0.5, 0.5, 0). Here k is in the reciprocal axes of the conventional cell."]}, "run_times": {"relaxation_and_ground_state": ["r²SCAN single point, 2 runs (8 atoms): 8 s (100 k-points, spin-polarised) and 8 s (325 k-points) on 4 vCPUs (AMD EPYC).", "r²SCAN relaxation (8 atoms, 100 k-points, 6 steps): 8 s on 4 vCPUs (AMD EPYC).", "r²SCAN single point with band energies, 2 runs (8 atoms, 100 k-points): 6 s (bands at 8 k-points) and 9 s (bands at 83 k-points) on 4 vCPUs (AMD EPYC).", "Together these used 2.6 vCPU-minutes."]}}